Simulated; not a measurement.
{"formula": "BaLaGaO4", "space_group": "P2_12_12_1", "property": "lattice thermal conductivity", "of": {"temperature_K": 600}, "method": {"name": "the phonons' Boltzmann equation with three-phonon, four-phonon and isotope scattering, and wave-like tunnelling between branches, on forces from r²SCAN", "program": "The DFT code, phono3py 4.13 and FourPhonon 1.3, with our own scripts for the force constants", "known_error": "In our test of r²SCAN near 300 K on 7 crystals with such strongly damped phonons, it was typically a factor of 1.4 from the measured value, and mostly too low."}, "notes": ["The conductivity is a mean over directions, for the perfect lattice as it is at 0 K, whether or not that survives to this temperature.", "The force constants were fitted to the forces in 70 randomly displaced supercells, with Born charges found by perturbation theory with r²SCAN.", "The strongest bonds set the cubic forces' share, which says little of a loosely held atom.", "The carriers' medians are weighted by the heat that each mode carries, and that of the free path needn't be the product of the other two. These medians follow whichever modes still carry the heat, so more scattering can raise them.", "Branches are counted from the lowest at each wavevector.", "The phonons' mesh has 175 wavevectors, and a listed mode's share of the heat is that of all its equivalent wavevectors together. The modes nearest Γ also stand for the longer waves that the mesh misses, so their shares, and those of the lowest frequencies, depend on the mesh.", "Tunnelling between branches is in the conductivity, and is left out of the shares of the heat and of the medians.", "The grains' walls are taken to scatter every phonon. The values by axis within one grain have the bulk crystal's tunnelling.", "Wavevectors q are in the reciprocal axes of the conventional cell.", "The remaining notes are on the crystal's structure and ground state.", "The gap in r²SCAN is typically 20 to 30% too narrow, by our tests."], "caution": "Some of these results are doubtful; see the notes after them.", "values": {"conductivity_W_per_m_K": 1.3, "conductivity_by_axis_W_per_m_K": {"a": 1.3, "b": 1.3, "c": 1.4}, "isotopically_pure_conductivity_W_per_m_K": 1.3, "conductivity_in_100_nm_grains_W_per_m_K": 1.2, "conductivity_by_axis_within_one_100_nm_grain_W_per_m_K": {"a": 1.2, "b": 1.2, "c": 1.2}, "frequency_below_which_heat_is_carried_in_100_nm_grains_cm-1": {"50%": 48, "90%": 214}, "percent_of_heat_by_the_lowest_three_branches_in_100_nm_grains": 71, "lattice_thermal_diffusivity_mm2_per_s": 0.52, "isochoric_heat_capacity_MJ_per_m3_K": 2.56, "heat_carriers": {"median_free_path_nm": 12, "median_speed_km_per_s": 2.4, "median_lifetime_ps": 4.0, "percent_of_heat_capacity_that_carries_half_the_heat": 0.43}, "frequency_below_which_heat_is_carried_cm-1": {"50%": 44, "90%": 186}, "percent_of_heat_by_frequency_cm-1": {"0 to 50": 58, "50 to 100": 25, "100 to 150": 5, "150 to 200": 3, "200 to 250": 2, "250 to 300": 1, "300 to 350": 1, "over 350": 5}, "percent_of_heat_by_branch": {"1": 27, "2": 26, "3": 22, "4": 1, "5": 1, "6": 1, "7 to 84": 22}, "modes_that_carry_the_most_heat": [{"branch": 3, "at": "q = (0, 0, 1/5)", "equivalent_wavevectors": 2, "frequency_cm-1": 36, "speed_km_per_s": 5.3, "lifetime_ps": 8.6, "percent_of_heat": 5.0}, {"branch": 3, "at": "q = (1/7, 0, 0)", "equivalent_wavevectors": 2, "frequency_cm-1": 44, "speed_km_per_s": 5.1, "lifetime_ps": 5.5, "percent_of_heat": 4.0}, {"branch": 3, "at": "q = (0, 1/5, 0)", "equivalent_wavevectors": 2, "frequency_cm-1": 45, "speed_km_per_s": 4.5, "lifetime_ps": 5.7, "percent_of_heat": 3.8}, {"branch": 2, "at": "q = (1/7, 0, 0)", "equivalent_wavevectors": 2, "frequency_cm-1": 24, "speed_km_per_s": 2.9, "lifetime_ps": 12, "percent_of_heat": 2.9}, {"branch": 3, "at": "q = (1/7, 0, 1/5)", "equivalent_wavevectors": 4, "frequency_cm-1": 55, "speed_km_per_s": 4.0, "lifetime_ps": 3.9, "percent_of_heat": 2.8}, {"branch": 2, "at": "q = (0, 0, 1/5)", "equivalent_wavevectors": 2, "frequency_cm-1": 20, "speed_km_per_s": 2.8, "lifetime_ps": 17, "percent_of_heat": 2.8}, {"branch": 3, "at": "q = (0, 1/5, 1/5)", "equivalent_wavevectors": 4, "frequency_cm-1": 57, "speed_km_per_s": 4.2, "lifetime_ps": 3.2, "percent_of_heat": 2.8}, {"branch": 1, "at": "q = (0, 1/5, 1/5)", "equivalent_wavevectors": 4, "frequency_cm-1": 29, "speed_km_per_s": 2.5, "lifetime_ps": 8.5, "percent_of_heat": 2.7}], "heat_capacity_weighted_anharmonic_linewidth_percent_of_frequency": 7.0, "cubic_forces_at_classical_thermal_displacements_percent_of_harmonic": 24, "four_phonon_percent_of_heat_carrying_phonons_scattering": 13, "tunnelling_percent_of_conductivity": 44}, "structure": {"cell": {"a": 5.913, "b": 7.264, "c": 10.011}, "sites": [["Ba", "4a", 0.0096, 0.0812, 0.4206], ["La", "4a", 0.0146, 0.2469, 0.7997], ["Ga", "4a", 0.0143, 0.5317, 0.4158], ["O", "4a", 0.0016, 0.4007, 0.5746], ["O", "4a", 0.1474, 0.7516, 0.4633], ["O", "4a", 0.2416, 0.4421, 0.3044], ["O", "4a", 0.2456, 0.9879, 0.1808]], "relaxed_in": "r²SCAN", "starting_structure": "a measured one from the Crystallography Open Database"}, "ground_state": {"method": "r²SCAN", "program": "dft", "energy_above_hull_meV_per_atom": 0, "magnetic_order": "none"}, "notes_on_the_results": {"notes": ["The conductivity would be 9% higher without four-phonon scattering, and unchanged in the relaxation-time approximation.", "Our own correction for the longest sound waves, which phono3py's mesh samples poorly, gives 11% of the conductivity.", "Tunnelling isn't calculated again for the mean values without four-phonon scattering, with one isotope of each element and in grains, but is held at 0.58 W/(m K).", "By the fitted force constants, the lowest optical mode at Γ is 57 cm⁻¹, with 74% of its kinetic energy on Ba and 18% on O; and the lowest mode of the waves that double the cell, at q = (0, 0, 1/2), is 44 cm⁻¹, moving the atoms mostly along b, with 40% of its kinetic energy on Ba, 31% on La, 15% on Ga and 13% on O.", "At 600 K its phonons are strongly damped. Heat then also shifts their frequencies, which is left out, and can change the value by a third or more.", "A separate calculation of its harmonic spectrum, by frozen waves, found no imaginary mode at its own wavevectors."]}, "run_times": {"this_property": ["Drawing of randomly displaced supercells: 3 s on 4 vCPUs (AMD EPYC).", "r²SCAN single point, 67 runs: from 16 s (84 atoms, 2 k-points) to 5.1 min (140 atoms, 4 k-points) on 4 vCPUs, summing to 90 min.", "r²SCAN single point, 5 runs: from 24 s (112 atoms, 4 k-points) to 48 s (140 atoms, 6 k-points) on 16 vCPUs (AMD EPYC), summing to 2.8 min.", "r²SCAN single point, 2 runs (140 atoms, 4 k-points): 3 s each on one H100 GPU.", "r²SCAN DFPT permittivity and Born charges with their ground state (28 atoms, 24 k-points, further k-points of its own for the field's response): 75 s on 16 vCPUs (Intel Xeon).", "phono3py and FourPhonon, phonon Boltzmann transport with three-phonon scattering and randomly sampled four-phonon processes, after a fit of force constants to given forces (28 atoms, 175 three-phonon q-points): 10 min on 16 vCPUs (AMD EPYC).", "Together these used 9.8 vCPU-hours and 6 s of an H100."]}}